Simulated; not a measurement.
{"formula": "KLiCd3O4", "space_group": "Cm", "property": "electric field gradients and quadrupole couplings", "method": {"name": "r²SCAN", "program": "dft", "known_error": "In our tests on 74 crystals, 83 quadrupole couplings of various elements lay typically 10% from the measured ones, and within 25% four times in five, though small ones can be far off."}, "notes": ["The gradients are for atoms at rest. Vzz is the tensor's principal value of largest size. A coupling is the size of eQVzz/h, for the isotope's tabulated quadrupole moment Q (Stone, IAEA, INDC(NDS)-0833, 2021). A site's number counts its element's sites in the structure's order.", "The remaining notes are on the crystal's structure and ground state.", "The gap of an oxide of Zn, Cd, In or tetravalent Sn in r²SCAN is often half the real one."], "structure": {"cell": {"a": 11.818, "b": 3.609, "c": 8.622, "beta": 132.61}, "sites": [["K", "2a", 0, 0, 0], ["Li", "2a", 0.435, 0, 0.6578], ["Cd", "2a", 0.1827, 0, 0.8296], ["Cd", "2a", 0.6909, 0, 0.4817], ["Cd", "2a", 0.8729, 0, 0.2635], ["O", "2a", 0.2741, 0, 0.6807], ["O", "2a", 0.4511, 0, 0.199], ["O", "2a", 0.6442, 0, 0.937], ["O", "2a", 0.9067, 0, 0.5402]], "relaxed_in": "r²SCAN", "starting_structure": "a calculated one, made by putting other elements into a structure from the Materials Project or the Crystallography Open Database and relaxing it with the learned potential PET-OMat"}, "values": {"sites": {"K": {"Vzz_1e21_V_per_m2": 2.73, "asymmetry": 0.24, "isotope": "39K", "quadrupole_coupling_size_MHz": 3.99, "highest_NQR_line_MHz": 2.01}, "Li": {"Vzz_1e21_V_per_m2": -0.115, "asymmetry": 0.73, "Vzz_axis": "along b", "isotope": "7Li", "quadrupole_coupling_size_MHz": 0.111, "highest_NQR_line_MHz": 0.06}, "Cd1": {"Vzz_1e21_V_per_m2": 10.9, "asymmetry": 0.62}, "Cd2": {"Vzz_1e21_V_per_m2": 11.5, "asymmetry": 0.76}, "Cd3": {"Vzz_1e21_V_per_m2": -11.5, "asymmetry": 0.42}, "O1": {"Vzz_1e21_V_per_m2": -3.53, "asymmetry": 0.41, "isotope": "17O", "quadrupole_coupling_size_MHz": 2.19, "highest_NQR_line_MHz": 0.636}, "O2": {"Vzz_1e21_V_per_m2": 4.0, "asymmetry": 0.66, "isotope": "17O", "quadrupole_coupling_size_MHz": 2.48, "highest_NQR_line_MHz": 0.693}, "O3": {"Vzz_1e21_V_per_m2": -2.31, "asymmetry": 0.03, "isotope": "17O", "quadrupole_coupling_size_MHz": 1.43, "highest_NQR_line_MHz": 0.429}, "O4": {"Vzz_1e21_V_per_m2": -6.39, "asymmetry": 0.2, "isotope": "17O", "quadrupole_coupling_size_MHz": 3.96, "highest_NQR_line_MHz": 1.18}}}, "ground_state": {"method": "r²SCAN", "program": "dft", "energy_above_hull_meV_per_atom": 1, "magnetic_order": "none"}, "run_times": {"this_property": ["r²SCAN single point with electric field gradients (9 atoms, 300 k-points): 41 s on 4 vCPUs (Intel Xeon)."]}}